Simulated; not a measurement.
{"formula": "Mg5RhAu2In2", "space_group": "P4/mbm", "property": "Bader charges", "method": {"name": "r²SCAN, with Bader's analysis of the density", "program": "our DFT code", "known_error": "In our tests on over 100 crystals, our DFT code's and VASP's mean charges of an element differed by 0.01 e in the median, and by about 0.3 e at most, in perchlorates, where our DFT code's match a calculation with all the electrons."}, "notes": ["Sites are numbered by element in the order of the structure's list, and are given only where an element's atoms differ by 0.05 e or more.", "A Bader charge is not an oxidation state: in a salt it's usually smaller, and in an alloy it also counts how the atoms share the space.", "Our own script averages the atoms' charges, and gives any maximum of the density on a bond between two like atoms of a non-metal or metalloid to those atoms.", "Electrons between the atoms, as in an electride, count as an atom's unless the density has a maximum there.", "The values leave out spin–orbit coupling."], "structure": {"cell": {"a": 11.227, "c": 3.167}, "sites": [["Mg", "2c", 0, 0.5, 0.5], ["Mg", "8j", 0.046, 0.1857, 0.5], ["Rh", "2a", 0, 0, 0], ["Au", "4g", 0.3617, 0.8617, 0], ["In", "4g", 0.1785, 0.6785, 0]], "relaxed_in": "r²SCAN", "starting_structure": "a calculated one from the Alexandria database"}, "values": {"mean_charges_e": {"Mg": 1.54, "Rh": -3.04, "Au": -1.95, "In": -0.37}, "charges_of_unlike_sites_e": {"Mg1": 1.58, "Mg2": 1.52}, "mean_basin_volumes_Å3": {"Mg": 6.7, "Rh": 39.0, "Au": 33.4, "In": 30.2}}, "ground_state": {"method": "r²SCAN", "program": "our DFT code", "energy_above_hull_meV_per_atom": 94, "magnetic_order": "none"}, "run_times": {"this_property": ["Our DFT code, r²SCAN single point with Bader charges (20 atoms, 256 k-points): 36 s on 16 vCPUs (Intel Xeon)."]}}